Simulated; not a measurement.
{"formula": "NiAuZn", "space_group": "I4mm", "property": "Bader charges", "method": {"name": "r²SCAN, with Bader's analysis of the density", "program": "our DFT code", "known_error": "In our tests on over 100 crystals, our DFT code's and VASP's mean charges of an element differed by 0.01 e in the median, and by about 0.3 e at most, in perchlorates, where our DFT code's match a calculation with all the electrons."}, "notes": ["A Bader charge is not an oxidation state: in a salt it's usually smaller, and in an alloy it also counts how the atoms share the space.", "Our own script averages the atoms' charges, and gives any maximum of the density on a bond between two like atoms of a non-metal or metalloid to those atoms.", "Electrons between the atoms, as in an electride, count as an atom's unless the density has a maximum there.", "The values leave out spin–orbit coupling."], "values": {"mean_charges_e": {"Ni": 0.01, "Au": -0.4, "Zn": 0.39}, "mean_basin_volumes_Å3": {"Ni": 11.7, "Au": 18.0, "Zn": 11.4}}, "structure": {"cell": {"a": 2.819, "c": 10.35}, "sites": [["Ni", "2a", 0, 0, 0], ["Au", "2a", 0, 0, 0.3249], ["Zn", "2a", 0, 0, 0.6403]], "relaxed_in": "r²SCAN", "starting_structure": "a calculated one from the Alexandria database"}, "ground_state": {"method": "r²SCAN", "program": "our DFT code", "energy_above_hull_meV_per_atom": 65, "magnetic_order": "none"}, "run_times": {"this_property": ["Our DFT code, r²SCAN single point with Bader charges (3 atoms, 6,561 k-points): 47 s on 4 vCPUs (Intel Xeon)."]}}